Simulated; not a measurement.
{"material": "amorphous Sc₀.₉Si₀.₁O₁.₅₅ on 4H-SiC", "family": "amorphous insulators on GaN and silicon carbide", "design": {"channel": "4H-SiC", "host": "Sc", "guest": "Si", "share": 0.1, "nitrogen": 0}, "what": "one periodic stack of amorphous Sc₀.₉Si₀.₁O₁.₅₅ and 4H-SiC(0001), with two interfaces", "formula": "Sc36C120H24O74Si124", "method": "Quenched from the melt with the learned potential PET-MAD, and partly relaxed in r²SCAN with the channel's inner planes held. The barriers use this stack's line-up, HSE06 edges for the channel, and dielectric-dependent PBE0 edges for the vibrating glass. The channel is two mirrored halves, whose backs are capped with hydrogen and face each other across a gap.", "check_against_measurements": {"summary": "Barriers for holes were compared with 18 photoemission values from three groups, mostly of simple oxides on GaN. A change of insulator within one group's values was 0.63 eV off, against 1.03 eV for predicting no change, but among the metal oxides alone it was hardly better than predicting no change. Barriers for electrons failed the same check (1.6 eV off, no better than no change), and oxynitrides, the interface's own dipole and the other properties are unchecked.", "properties": {"barrier for holes": {"bar": "missed, with an error in a change of 0.63 eV, where 0.5 was allowed and predicting no change gives 1.03", "least_change_taken_as_resolved": "0.65 eV"}}, "failed": {"barrier for electrons": "an error in a change of 1.63 eV, against a bar of 0.50 and 1.60 for predicting no change"}}, "known_limit": "Against 12 measured cases on GaN and SiC, ten of this method's conduction edges were within about 0.8 eV, as often high as low. MgO's was about 3 eV too low, and that of an oxide of Al and Ti 1.5 eV too high. So a change in the barrier for electrons between insulators was no better than predicting none.", "caveats": ["By our own rule, a cell is partly crystallised if its cations' strongest Bragg peak is over half a perfect crystal's. Glassy ones have 0.15 to 0.4 of it, and some lie between.", "The hybrid's gaps of these glasses can miss those of real films by about 2 eV either way. Silica's is 9.9 eV against a measured 8.9 (Afanas'ev and Stesmans, 2000), and MgO's barriers on GaN are 2.3 eV for holes and 0.1 for electrons, against a measured 1.2 and 2.8 (Supardan and colleagues, 2019)."], "quench_ps": 13.8, "partly_crystallised": false, "strongest_bragg_peak_of_the_cations": 0.26, "barriers_ev": {"electrons": 1.319, "holes": 1.71}, "r2scan_gap_at_one_k_point_ev": 1.928, "largest_force_left_ev_angstrom": 0.082, "structure_from_learned_potential": {"lattice_angstrom": [[9.228, 5.328, 0.0], [-9.228, 5.328, 0.0], [0.0, 0.0, 46.303]], "sites_fractional": [["Si", 0.9981, 0.5003, 0.5919], ["Si", 0.1628, 0.8391, 0.592], ["Si", 0.0009, 0.9997, 0.5922], ["Si", 0.1648, 0.334, 0.5921], ["Si", 0.3319, 0.6688, 0.5917], ["Si", 0.3338, 0.1714, 0.5912], ["Si", 0.4972, 0.5018, 0.5923], ["Si", 0.6656, 0.8349, 0.5918], ["Si", 0.4955, 0.9997, 0.5925], ["Si", 0.6642, 0.3321, 0.5917], ["Si", 0.8301, 0.6663, 0.5918], ["Si", 0.8326, 0.1677, 0.5926], ["C", 0.1649, 0.6704, 0.5792], ["C", 0.3311, 0.0025, 0.5781], ["C", 0.1653, 0.1679, 0.5784], ["C", 0.3307, 0.5011, 0.5784], ["C", 0.4982, 0.8347, 0.5784], ["C", 0.5003, 0.3368, 0.5782], ["C", 0.6646, 0.6669, 0.5784], ["C", 0.8346, 0.0017, 0.5791], ["C", 0.6646, 0.1651, 0.5787], ["C", 0.8315, 0.4999, 0.5786], ["C", 0.9962, 0.8329, 0.578], ["C", 0.999, 0.3341, 0.5783], ["Si", 0.1664, 0.6675, 0.5379], ["Si", 0.333, 0.0004, 0.5375], ["Si", 0.1662, 0.1669, 0.5375], ["Si", 0.3329, 0.5002, 0.5376], ["Si", 0.4996, 0.8336, 0.5376], ["Si", 0.5002, 0.3341, 0.5375], ["Si", 0.6662, 0.6664, 0.5377], ["Si", 0.8338, 0.0005, 0.5379], ["Si", 0.6662, 0.1661, 0.5378], ["Si", 0.8329, 0.4999, 0.5376], ["Si", 0.9993, 0.8333, 0.5374], ["Si", 0.9998, 0.3333, 0.5376], ["C", 0.1667, 0.5, 0.524], ["C", 0.3333, 0.8333, 0.524], ["C", 0.1667, 1.0, 0.524], ["C", 0.3333, 0.3333, 0.524], ["C", 0.5, 0.6667, 0.524], ["C", 0.5, 0.1667, 0.524], ["C", 0.6667, 0.5, 0.524], ["C", 0.8333, 0.8333, 0.524], ["C", 0.6667, 1.0, 0.524], ["C", 0.8333, 0.3333, 0.524], ["C", 0.0, 0.6667, 0.524], ["C", 0.0, 0.1667, 0.524], ["Si", 0.1667, 0.5, 0.4831], ["Si", 0.3333, 0.8333, 0.4831], ["Si", 0.1667, 1.0, 0.4831], ["Si", 0.3333, 0.3333, 0.4831], ["Si", 0.5, 0.6667, 0.4831], ["Si", 0.5, 0.1667, 0.4831], ["Si", 0.6667, 0.5, 0.4831], ["Si", 0.8333, 0.8333, 0.4831], ["Si", 0.6667, 1.0, 0.4831], ["Si", 0.8333, 0.3333, 0.4831], ["Si", 0.0, 0.6667, 0.4831], ["Si", 0.0, 0.1667, 0.4831], ["C", 0.1667, 0.6667, 0.4695], ["C", 0.3333, 0.0, 0.4695], ["C", 0.1667, 0.1667, 0.4695], ["C", 0.3333, 0.5, 0.4695], ["C", 0.5, 0.8333, 0.4695], ["C", 0.5, 0.3333, 0.4695], ["C", 0.6667, 0.6667, 0.4695], ["C", 0.8333, 0.0, 0.4695], ["C", 0.6667, 0.1667, 0.4695], ["C", 0.8333, 0.5, 0.4695], ["C", 0.0, 0.8333, 0.4695], ["C", 0.0, 0.3333, 0.4695], ["Si", 0.1667, 0.6667, 0.4287], ["Si", 0.3333, 0.0, 0.4287], ["Si", 0.1667, 0.1667, 0.4287], ["Si", 0.3333, 0.5, 0.4287], ["Si", 0.5, 0.8333, 0.4287], ["Si", 0.5, 0.3333, 0.4287], ["Si", 0.6667, 0.6667, 0.4287], ["Si", 0.8333, 0.0, 0.4287], ["Si", 0.6667, 0.1667, 0.4287], ["Si", 0.8333, 0.5, 0.4287], ["Si", 0.0, 0.8333, 0.4287], ["Si", 0.0, 0.3333, 0.4287], ["C", 1.0, 0.5, 0.4152], ["C", 0.1667, 0.8333, 0.4152], ["C", 0.0, 0.0, 0.4152], ["C", 0.1667, 0.3333, 0.4152], ["C", 0.3333, 0.6667, 0.4152], ["C", 0.3333, 0.1667, 0.4152], ["C", 0.5, 0.5, 0.4152], ["C", 0.6667, 0.8333, 0.4152], ["C", 0.5, 1.0, 0.4152], ["C", 0.6667, 0.3333, 0.4152], ["C", 0.8333, 0.6667, 0.4152], ["C", 0.8333, 0.1667, 0.4152], ["Si", 1.0, 0.5, 0.3743], ["Si", 0.1667, 0.8333, 0.3743], ["Si", 0.0, 0.0, 0.3743], ["Si", 0.1667, 0.3333, 0.3743], ["Si", 0.3333, 0.6667, 0.3743], ["Si", 0.3333, 0.1667, 0.3743], ["Si", 0.5, 0.5, 0.3743], ["Si", 0.6667, 0.8333, 0.3743], ["Si", 0.5, 1.0, 0.3743], ["Si", 0.6667, 0.3333, 0.3743], ["Si", 0.8333, 0.6667, 0.3743], ["Si", 0.8333, 0.1667, 0.3743], ["C", 0.1667, 0.6667, 0.3607], ["C", 0.3333, 0.0, 0.3607], ["C", 0.1667, 0.1667, 0.3607], ["C", 0.3333, 0.5, 0.3607], ["C", 0.5, 0.8333, 0.3607], ["C", 0.5, 0.3333, 0.3607], ["C", 0.6667, 0.6667, 0.3607], ["C", 0.8333, 0.0, 0.3607], ["C", 0.6667, 0.1667, 0.3607], ["C", 0.8333, 0.5, 0.3607], ["C", 0.0, 0.8333, 0.3607], ["C", 0.0, 0.3333, 0.3607], ["H", 0.1667, 0.6667, 0.3376], ["H", 0.3333, 0.0, 0.3376], ["H", 0.1667, 0.1667, 0.3376], ["H", 0.3333, 0.5, 0.3376], ["H", 0.5, 0.8333, 0.3376], ["H", 0.5, 0.3333, 0.3376], ["H", 0.6667, 0.6667, 0.3376], ["H", 0.8333, 0.0, 0.3376], ["H", 0.6667, 0.1667, 0.3376], ["H", 0.8333, 0.5, 0.3376], ["H", 0.0, 0.8333, 0.3376], ["H", 0.0, 0.3333, 0.3376], ["Si", 0.0014, 0.503, 0.9987], ["Si", 0.17, 0.8346, 0.9986], ["Si", 0.0036, 0.0011, 0.0064], ["Si", 0.1693, 0.342, 0.9969], ["Si", 0.3344, 0.6686, 0.0], ["Si", 0.3376, 0.166, 0.9975], ["Si", 0.4952, 0.4971, 0.9989], ["Si", 0.664, 0.8322, 0.0068], ["Si", 0.502, 0.0059, 0.998], ["Si", 0.6673, 0.3355, 0.9998], ["Si", 0.8328, 0.6661, 0.9989], ["Si", 0.8352, 0.1745, 0.9983], ["C", 0.1672, 0.6682, 0.0135], ["C", 0.334, 0.0009, 0.013], ["C", 0.1694, 0.171, 0.0113], ["C", 0.3337, 0.5013, 0.0136], ["C", 0.5014, 0.8382, 0.0135], ["C", 0.4993, 0.3334, 0.0132], ["C", 0.6656, 0.6658, 0.013], ["C", 0.8342, 0.0021, 0.0118], ["C", 0.6683, 0.169, 0.0134], ["C", 0.8344, 0.5027, 0.0135], ["C", 0.9996, 0.8328, 0.0133], ["C", 0.0025, 0.3363, 0.0128], ["Si", 0.1665, 0.6665, 0.054], ["Si", 0.3341, 0.0006, 0.0537], ["Si", 0.1683, 0.1684, 0.0541], ["Si", 0.3325, 0.4996, 0.054], ["Si", 0.4994, 0.8342, 0.0549], ["Si", 0.4996, 0.3326, 0.0539], ["Si", 0.6658, 0.6651, 0.0548], ["Si", 0.8335, 0.0012, 0.0552], ["Si", 0.6668, 0.1679, 0.0539], ["Si", 0.8337, 0.5001, 0.054], ["Si", 0.0004, 0.8325, 0.0548], ["Si", 0.0008, 0.335, 0.0536], ["C", 0.1667, 0.5, 0.0679], ["C", 0.3333, 0.8333, 0.0679], ["C", 0.1667, 1.0, 0.0679], ["C", 0.3333, 0.3333, 0.0679], ["C", 0.5, 0.6667, 0.0679], ["C", 0.5, 0.1667, 0.0679], ["C", 0.6667, 0.5, 0.0679], ["C", 0.8333, 0.8333, 0.0679], ["C", 0.6667, 1.0, 0.0679], ["C", 0.8333, 0.3333, 0.0679], ["C", 0.0, 0.6667, 0.0679], ["C", 0.0, 0.1667, 0.0679], ["Si", 0.1667, 0.5, 0.1088], ["Si", 0.3333, 0.8333, 0.1088], ["Si", 0.1667, 1.0, 0.1088], ["Si", 0.3333, 0.3333, 0.1088], ["Si", 0.5, 0.6667, 0.1088], ["Si", 0.5, 0.1667, 0.1088], ["Si", 0.6667, 0.5, 0.1088], ["Si", 0.8333, 0.8333, 0.1088], ["Si", 0.6667, 1.0, 0.1088], ["Si", 0.8333, 0.3333, 0.1088], ["Si", 0.0, 0.6667, 0.1088], ["Si", 0.0, 0.1667, 0.1088], ["C", 0.1667, 0.6667, 0.1224], ["C", 0.3333, 0.0, 0.1224], ["C", 0.1667, 0.1667, 0.1224], ["C", 0.3333, 0.5, 0.1224], ["C", 0.5, 0.8333, 0.1224], ["C", 0.5, 0.3333, 0.1224], ["C", 0.6667, 0.6667, 0.1224], ["C", 0.8333, 0.0, 0.1224], ["C", 0.6667, 0.1667, 0.1224], ["C", 0.8333, 0.5, 0.1224], ["C", 0.0, 0.8333, 0.1224], ["C", 0.0, 0.3333, 0.1224], ["Si", 0.1667, 0.6667, 0.1631], ["Si", 0.3333, 0.0, 0.1631], ["Si", 0.1667, 0.1667, 0.1631], ["Si", 0.3333, 0.5, 0.1631], ["Si", 0.5, 0.8333, 0.1631], ["Si", 0.5, 0.3333, 0.1631], ["Si", 0.6667, 0.6667, 0.1631], ["Si", 0.8333, 0.0, 0.1631], ["Si", 0.6667, 0.1667, 0.1631], ["Si", 0.8333, 0.5, 0.1631], ["Si", 0.0, 0.8333, 0.1631], ["Si", 0.0, 0.3333, 0.1631], ["C", 1.0, 0.5, 0.1766], ["C", 0.1667, 0.8333, 0.1766], ["C", 0.0, 0.0, 0.1766], ["C", 0.1667, 0.3333, 0.1766], ["C", 0.3333, 0.6667, 0.1766], ["C", 0.3333, 0.1667, 0.1766], ["C", 0.5, 0.5, 0.1766], ["C", 0.6667, 0.8333, 0.1766], ["C", 0.5, 1.0, 0.1766], ["C", 0.6667, 0.3333, 0.1766], ["C", 0.8333, 0.6667, 0.1766], ["C", 0.8333, 0.1667, 0.1766], ["Si", 1.0, 0.5, 0.2175], ["Si", 0.1667, 0.8333, 0.2175], ["Si", 0.0, 0.0, 0.2175], ["Si", 0.1667, 0.3333, 0.2175], ["Si", 0.3333, 0.6667, 0.2175], ["Si", 0.3333, 0.1667, 0.2175], ["Si", 0.5, 0.5, 0.2175], ["Si", 0.6667, 0.8333, 0.2175], ["Si", 0.5, 1.0, 0.2175], ["Si", 0.6667, 0.3333, 0.2175], ["Si", 0.8333, 0.6667, 0.2175], ["Si", 0.8333, 0.1667, 0.2175], ["C", 0.1667, 0.6667, 0.2311], ["C", 0.3333, 0.0, 0.2311], ["C", 0.1667, 0.1667, 0.2311], ["C", 0.3333, 0.5, 0.2311], ["C", 0.5, 0.8333, 0.2311], ["C", 0.5, 0.3333, 0.2311], ["C", 0.6667, 0.6667, 0.2311], ["C", 0.8333, 0.0, 0.2311], ["C", 0.6667, 0.1667, 0.2311], ["C", 0.8333, 0.5, 0.2311], ["C", 0.0, 0.8333, 0.2311], ["C", 0.0, 0.3333, 0.2311], ["H", 0.1667, 0.6667, 0.2542], ["H", 0.3333, 0.0, 0.2542], ["H", 0.1667, 0.1667, 0.2542], ["H", 0.3333, 0.5, 0.2542], ["H", 0.5, 0.8333, 0.2542], ["H", 0.5, 0.3333, 0.2542], ["H", 0.6667, 0.6667, 0.2542], ["H", 0.8333, 0.0, 0.2542], ["H", 0.6667, 0.1667, 0.2542], ["H", 0.8333, 0.5, 0.2542], ["H", 0.0, 0.8333, 0.2542], ["H", 0.0, 0.3333, 0.2542], ["O", 0.8409, 0.1758, 0.628], ["O", 0.881, 0.86, 0.7888], ["O", 0.5876, 0.8244, 0.7277], ["O", 0.3282, 0.6699, 0.6277], ["O", 0.9982, 0.8214, 0.9069], ["O", 0.5103, 0.7067, 0.7871], ["Sc", 0.3291, 0.33, 0.657], ["Sc", 0.6542, 0.5134, 0.9364], ["O", 0.015, 0.721, 0.7397], ["Sc", 0.6355, 0.0044, 0.6974], ["O", 0.7027, 0.6792, 0.6771], ["O", 0.8272, 0.6646, 0.964], ["Sc", 0.2598, 0.7742, 0.8841], ["O", 0.1817, 0.6045, 0.7357], ["O", 0.3489, 0.6822, 0.9661], ["O", 0.6928, 0.2662, 0.7787], ["O", 0.012, 0.7002, 0.7983], ["Sc", 0.4881, 0.4711, 0.7705], ["O", 0.5236, 0.6706, 0.8443], ["Sc", 0.0292, 0.8721, 0.8253], ["Si", 0.1287, 0.9739, 0.6543], ["O", 0.8065, 0.4119, 0.7267], ["O", 0.1661, 0.3349, 0.6279], ["Sc", 0.0128, 0.5881, 0.7106], ["Si", 0.0023, 0.0076, 0.7713], ["Sc", 0.8479, 0.6722, 0.769], ["O", 0.5045, 0.322, 0.9148], ["Si", 0.7796, 0.2794, 0.7478], ["O", 0.6597, 0.8298, 0.6265], ["O", 0.1684, 0.1568, 0.9087], ["Sc", 0.6398, 0.4493, 0.7087], ["O", 0.499, 0.4961, 0.9642], ["O", 0.9967, 0.492, 0.6273], ["O", 0.805, 0.9921, 0.6859], ["O", 0.2918, 0.413, 0.7981], ["O", 0.3485, 0.4913, 0.7411], ["O", 0.47, 0.8171, 0.6786], ["O", 0.8963, 0.3655, 0.821], ["O", 0.0866, 0.7773, 0.8552], ["Sc", 0.6981, 0.3885, 0.8196], ["Sc", 0.4704, 0.1601, 0.7655], ["Sc", 0.8232, 0.3372, 0.6542], ["O", 0.9883, 0.8319, 0.6716], ["O", 0.8384, 0.1807, 0.9639], ["O", 0.4752, 0.9947, 0.6276], ["Sc", 0.1564, 0.0047, 0.8872], ["O", 0.0283, 0.1563, 0.7881], ["Sc", 0.8531, 0.6887, 0.8789], ["O", 0.8443, 0.8151, 0.8461], ["O", 0.1248, 0.6308, 0.9115], ["O", 0.8189, 0.5006, 0.9149], ["O", 0.228, 0.6273, 0.8497], ["O", 0.6613, 0.3206, 0.627], ["Sc", 0.8593, 0.1978, 0.7989], ["Sc", 0.5286, 0.6838, 0.653], ["O", 0.1591, 0.0704, 0.8421], ["Sc", 0.1561, 0.4944, 0.6542], ["Sc", 0.4916, 0.6376, 0.8876], ["O", 0.1515, 0.829, 0.9645], ["Sc", 0.3128, 0.8299, 0.6549], ["O", 0.2843, 0.9934, 0.6696], ["O", 0.1883, 0.5975, 0.7919], ["O", 0.8193, 0.5182, 0.8531], ["O", 0.8284, 0.6638, 0.6272], ["O", 0.0142, 0.9976, 0.6279], ["O", 0.667, 0.6338, 0.9009], ["Sc", 0.9602, 0.1338, 0.6591], ["O", 0.4082, 0.7467, 0.9039], ["Sc", 0.3471, 0.6034, 0.8193], ["O", 0.3881, 0.9285, 0.7664], ["Sc", 0.0337, 0.5814, 0.8332], ["O", 0.7065, 0.9862, 0.8], ["O", 0.9891, 0.3296, 0.675], ["O", 0.502, 0.0119, 0.9637], ["Si", 0.8435, 0.681, 0.6617], ["O", 0.3404, 0.5141, 0.6766], ["O", 0.6546, 0.1789, 0.6769], ["Sc", 0.3611, 0.6399, 0.7124], ["O", 0.3352, 0.4732, 0.9084], ["O", 0.6683, 0.1984, 0.9104], ["O", 0.9371, 0.3069, 0.7585], ["O", 0.5102, 0.3256, 0.7402], ["O", 0.6713, 0.3412, 0.9645], ["Sc", 0.0064, 0.6881, 0.9367], ["O", 0.4847, 0.5043, 0.6277], ["Sc", 0.3071, 0.3036, 0.9327], ["Sc", 0.8179, 0.3233, 0.9393], ["O", 0.5713, 0.262, 0.847], ["O", 0.1575, 0.018, 0.7802], ["O", 0.3255, 0.982, 0.8992], ["O", 0.9421, 0.9754, 0.739], ["O", 0.4362, 0.2713, 0.794], ["Sc", 0.4888, 0.1677, 0.6545], ["O", 0.3402, 0.1852, 0.6264], ["O", 0.845, 0.5414, 0.677], ["O", 0.1453, 0.1281, 0.6696], ["O", 0.7034, 0.6284, 0.7356], ["O", 0.1852, 0.3584, 0.9621], ["Sc", 0.6879, 0.7804, 0.8167], ["O", 0.3418, 0.1672, 0.9626], ["O", 0.6689, 0.114, 0.7365], ["O", 0.493, 0.3333, 0.6775], ["O", 0.9962, 0.5031, 0.9634], ["Sc", 0.169, 0.4423, 0.7647], ["Sc", 0.6566, 0.341, 0.8846], ["Sc", 0.2364, 0.201, 0.8092], ["O", 0.1567, 0.8554, 0.6275], ["Sc", 0.4657, 0.1104, 0.9307], ["O", 0.6779, 0.5596, 0.7957], ["Sc", 0.1767, 0.7516, 0.7681], ["Sc", 0.5622, 0.8952, 0.7677], ["O", 0.1716, 0.6559, 0.6796], ["Sc", 0.7774, 0.8298, 0.7148], ["Sc", 0.2537, 0.5734, 0.9319]]}, "structure_after_r2scan": {"lattice_angstrom": [[9.228, 5.328, 0.0], [-9.228, 5.328, 0.0], [0.0, 0.0, 46.303]], "sites_fractional": [["Si", 0.9982, 0.498, 0.5919], ["Si", 0.1631, 0.8373, 0.5919], ["Si", 0.001, 0.9975, 0.5921], ["Si", 0.165, 0.3313, 0.5919], ["Si", 0.3323, 0.6668, 0.5915], ["Si", 0.3342, 0.1689, 0.5911], ["Si", 0.4978, 0.4996, 0.5921], ["Si", 0.6662, 0.8332, 0.5918], ["Si", 0.496, 0.9974, 0.5923], ["Si", 0.6647, 0.3302, 0.5917], ["Si", 0.8308, 0.664, 0.5918], ["Si", 0.8331, 0.1655, 0.5925], ["C", 0.1651, 0.6686, 0.5794], ["C", 0.3316, 0.0006, 0.5781], ["C", 0.1657, 0.1658, 0.5784], ["C", 0.331, 0.4992, 0.5784], ["C", 0.4987, 0.8328, 0.5784], ["C", 0.5007, 0.3348, 0.5782], ["C", 0.6655, 0.6654, 0.5785], ["C", 0.8347, 0.9999, 0.5792], ["C", 0.6651, 0.1635, 0.5788], ["C", 0.8318, 0.4981, 0.5787], ["C", 0.9964, 0.831, 0.5781], ["C", 0.9993, 0.3323, 0.5783], ["Si", 0.1664, 0.6672, 0.5379], ["Si", 0.333, 0.0, 0.5375], ["Si", 0.1663, 0.1665, 0.5376], ["Si", 0.3328, 0.4998, 0.5376], ["Si", 0.4997, 0.8333, 0.5376], ["Si", 0.5003, 0.3338, 0.5375], ["Si", 0.6663, 0.6661, 0.5377], ["Si", 0.8338, 0.0001, 0.5379], ["Si", 0.6663, 0.1657, 0.5378], ["Si", 0.8329, 0.4994, 0.5377], ["Si", 0.9992, 0.8329, 0.5374], ["Si", 0.9998, 0.3329, 0.5376], ["C", 0.1667, 0.5, 0.524], ["C", 0.3333, 0.8333, 0.524], ["C", 0.1667, 1.0, 0.524], ["C", 0.3333, 0.3333, 0.524], ["C", 0.5, 0.6667, 0.524], ["C", 0.5, 0.1667, 0.524], ["C", 0.6667, 0.5, 0.524], ["C", 0.8333, 0.8333, 0.524], ["C", 0.6667, 1.0, 0.524], ["C", 0.8333, 0.3333, 0.524], ["C", 0.0, 0.6667, 0.524], ["C", 0.0, 0.1667, 0.524], ["Si", 0.1667, 0.5, 0.4831], ["Si", 0.3333, 0.8333, 0.4831], ["Si", 0.1667, 1.0, 0.4831], ["Si", 0.3333, 0.3333, 0.4831], ["Si", 0.5, 0.6667, 0.4831], ["Si", 0.5, 0.1667, 0.4831], ["Si", 0.6667, 0.5, 0.4831], ["Si", 0.8333, 0.8333, 0.4831], ["Si", 0.6667, 1.0, 0.4831], ["Si", 0.8333, 0.3333, 0.4831], ["Si", 0.0, 0.6667, 0.4831], ["Si", 0.0, 0.1667, 0.4831], ["C", 0.1667, 0.6667, 0.4695], ["C", 0.3333, 0.0, 0.4695], ["C", 0.1667, 0.1667, 0.4695], ["C", 0.3333, 0.5, 0.4695], ["C", 0.5, 0.8333, 0.4695], ["C", 0.5, 0.3333, 0.4695], ["C", 0.6667, 0.6667, 0.4695], ["C", 0.8333, 0.0, 0.4695], ["C", 0.6667, 0.1667, 0.4695], ["C", 0.8333, 0.5, 0.4695], ["C", 0.0, 0.8333, 0.4695], ["C", 0.0, 0.3333, 0.4695], ["Si", 0.1667, 0.6667, 0.4287], ["Si", 0.3333, 0.0, 0.4287], ["Si", 0.1667, 0.1667, 0.4287], ["Si", 0.3333, 0.5, 0.4287], ["Si", 0.5, 0.8333, 0.4287], ["Si", 0.5, 0.3333, 0.4287], ["Si", 0.6667, 0.6667, 0.4287], ["Si", 0.8333, 0.0, 0.4287], ["Si", 0.6667, 0.1667, 0.4287], ["Si", 0.8333, 0.5, 0.4287], ["Si", 0.0, 0.8333, 0.4287], ["Si", 0.0, 0.3333, 0.4287], ["C", 1.0, 0.5, 0.4152], ["C", 0.1667, 0.8333, 0.4152], ["C", 0.0, 0.0, 0.4152], ["C", 0.1667, 0.3333, 0.4152], ["C", 0.3333, 0.6667, 0.4152], ["C", 0.3333, 0.1667, 0.4152], ["C", 0.5, 0.5, 0.4152], ["C", 0.6667, 0.8333, 0.4152], ["C", 0.5, 1.0, 0.4152], ["C", 0.6667, 0.3333, 0.4152], ["C", 0.8333, 0.6667, 0.4152], ["C", 0.8333, 0.1667, 0.4152], ["Si", 1.0, 0.5, 0.3743], ["Si", 0.1667, 0.8333, 0.3743], ["Si", 0.0, 0.0, 0.3743], ["Si", 0.1667, 0.3333, 0.3743], ["Si", 0.3333, 0.6667, 0.3743], ["Si", 0.3333, 0.1667, 0.3743], ["Si", 0.5, 0.5, 0.3743], ["Si", 0.6667, 0.8333, 0.3743], ["Si", 0.5, 1.0, 0.3743], ["Si", 0.6667, 0.3333, 0.3743], ["Si", 0.8333, 0.6667, 0.3743], ["Si", 0.8333, 0.1667, 0.3743], ["C", 0.1667, 0.6667, 0.3607], ["C", 0.3333, 0.0, 0.3607], ["C", 0.1667, 0.1667, 0.3607], ["C", 0.3333, 0.5, 0.3607], ["C", 0.5, 0.8333, 0.3607], ["C", 0.5, 0.3333, 0.3607], ["C", 0.6667, 0.6667, 0.3607], ["C", 0.8333, 0.0, 0.3607], ["C", 0.6667, 0.1667, 0.3607], ["C", 0.8333, 0.5, 0.3607], ["C", 0.0, 0.8333, 0.3607], ["C", 0.0, 0.3333, 0.3607], ["H", 0.1667, 0.6667, 0.3376], ["H", 0.3333, 0.0, 0.3376], ["H", 0.1667, 0.1667, 0.3376], ["H", 0.3333, 0.5, 0.3376], ["H", 0.5, 0.8333, 0.3376], ["H", 0.5, 0.3333, 0.3376], ["H", 0.6667, 0.6667, 0.3376], ["H", 0.8333, 0.0, 0.3376], ["H", 0.6667, 0.1667, 0.3376], ["H", 0.8333, 0.5, 0.3376], ["H", 0.0, 0.8333, 0.3376], ["H", 0.0, 0.3333, 0.3376], ["Si", 0.0012, 0.5003, 0.9991], ["Si", 0.1701, 0.8325, 0.9987], ["Si", 0.0036, 0.9995, 0.0062], ["Si", 0.1698, 0.3395, 0.9971], ["Si", 0.335, 0.6667, 0.0001], ["Si", 0.3378, 0.1632, 0.998], ["Si", 0.4958, 0.4951, 0.9988], ["Si", 0.6643, 0.8307, 0.0068], ["Si", 0.5023, 0.0033, 0.9985], ["Si", 0.6678, 0.3333, 1.0], ["Si", 0.8331, 0.6637, 0.9988], ["Si", 0.8354, 0.1718, 0.9988], ["C", 0.1676, 0.6663, 0.0135], ["C", 0.3341, 0.9985, 0.0133], ["C", 0.1695, 0.169, 0.0115], ["C", 0.3343, 0.4996, 0.0136], ["C", 0.5016, 0.836, 0.0138], ["C", 0.4999, 0.3318, 0.0133], ["C", 0.6661, 0.6644, 0.0127], ["C", 0.8344, 0.0004, 0.0125], ["C", 0.6686, 0.1672, 0.0136], ["C", 0.8345, 0.5008, 0.0136], ["C", 0.9998, 0.8314, 0.0131], ["C", 0.0029, 0.3342, 0.0129], ["Si", 0.1667, 0.6661, 0.0538], ["Si", 0.3341, 0.0, 0.0537], ["Si", 0.1681, 0.1678, 0.0541], ["Si", 0.3325, 0.4992, 0.0538], ["Si", 0.4994, 0.8337, 0.0549], ["Si", 0.4997, 0.3323, 0.0537], ["Si", 0.6657, 0.6649, 0.0546], ["Si", 0.8333, 0.0008, 0.0554], ["Si", 0.6669, 0.1676, 0.0539], ["Si", 0.8337, 0.4998, 0.054], ["Si", 0.0003, 0.8323, 0.0546], ["Si", 0.0009, 0.3347, 0.0536], ["C", 0.1667, 0.5, 0.0679], ["C", 0.3333, 0.8333, 0.0679], ["C", 0.1667, 1.0, 0.0679], ["C", 0.3333, 0.3333, 0.0679], ["C", 0.5, 0.6667, 0.0679], ["C", 0.5, 0.1667, 0.0679], ["C", 0.6667, 0.5, 0.0679], ["C", 0.8333, 0.8333, 0.0679], ["C", 0.6667, 1.0, 0.0679], ["C", 0.8333, 0.3333, 0.0679], ["C", 0.0, 0.6667, 0.0679], ["C", 0.0, 0.1667, 0.0679], ["Si", 0.1667, 0.5, 0.1088], ["Si", 0.3333, 0.8333, 0.1088], ["Si", 0.1667, 1.0, 0.1088], ["Si", 0.3333, 0.3333, 0.1088], ["Si", 0.5, 0.6667, 0.1088], ["Si", 0.5, 0.1667, 0.1088], ["Si", 0.6667, 0.5, 0.1088], ["Si", 0.8333, 0.8333, 0.1088], ["Si", 0.6667, 1.0, 0.1088], ["Si", 0.8333, 0.3333, 0.1088], ["Si", 0.0, 0.6667, 0.1088], ["Si", 0.0, 0.1667, 0.1088], ["C", 0.1667, 0.6667, 0.1224], ["C", 0.3333, 0.0, 0.1224], ["C", 0.1667, 0.1667, 0.1224], ["C", 0.3333, 0.5, 0.1224], ["C", 0.5, 0.8333, 0.1224], ["C", 0.5, 0.3333, 0.1224], ["C", 0.6667, 0.6667, 0.1224], ["C", 0.8333, 0.0, 0.1224], ["C", 0.6667, 0.1667, 0.1224], ["C", 0.8333, 0.5, 0.1224], ["C", 0.0, 0.8333, 0.1224], ["C", 0.0, 0.3333, 0.1224], ["Si", 0.1667, 0.6667, 0.1631], ["Si", 0.3333, 0.0, 0.1631], ["Si", 0.1667, 0.1667, 0.1631], ["Si", 0.3333, 0.5, 0.1631], ["Si", 0.5, 0.8333, 0.1631], ["Si", 0.5, 0.3333, 0.1631], ["Si", 0.6667, 0.6667, 0.1631], ["Si", 0.8333, 0.0, 0.1631], ["Si", 0.6667, 0.1667, 0.1631], ["Si", 0.8333, 0.5, 0.1631], ["Si", 0.0, 0.8333, 0.1631], ["Si", 0.0, 0.3333, 0.1631], ["C", 1.0, 0.5, 0.1766], ["C", 0.1667, 0.8333, 0.1766], ["C", 0.0, 0.0, 0.1766], ["C", 0.1667, 0.3333, 0.1766], ["C", 0.3333, 0.6667, 0.1766], ["C", 0.3333, 0.1667, 0.1766], ["C", 0.5, 0.5, 0.1766], ["C", 0.6667, 0.8333, 0.1766], ["C", 0.5, 1.0, 0.1766], ["C", 0.6667, 0.3333, 0.1766], ["C", 0.8333, 0.6667, 0.1766], ["C", 0.8333, 0.1667, 0.1766], ["Si", 1.0, 0.5, 0.2175], ["Si", 0.1667, 0.8333, 0.2175], ["Si", 0.0, 0.0, 0.2175], ["Si", 0.1667, 0.3333, 0.2175], ["Si", 0.3333, 0.6667, 0.2175], ["Si", 0.3333, 0.1667, 0.2175], ["Si", 0.5, 0.5, 0.2175], ["Si", 0.6667, 0.8333, 0.2175], ["Si", 0.5, 1.0, 0.2175], ["Si", 0.6667, 0.3333, 0.2175], ["Si", 0.8333, 0.6667, 0.2175], ["Si", 0.8333, 0.1667, 0.2175], ["C", 0.1667, 0.6667, 0.2311], ["C", 0.3333, 0.0, 0.2311], ["C", 0.1667, 0.1667, 0.2311], ["C", 0.3333, 0.5, 0.2311], ["C", 0.5, 0.8333, 0.2311], ["C", 0.5, 0.3333, 0.2311], ["C", 0.6667, 0.6667, 0.2311], ["C", 0.8333, 0.0, 0.2311], ["C", 0.6667, 0.1667, 0.2311], ["C", 0.8333, 0.5, 0.2311], ["C", 0.0, 0.8333, 0.2311], ["C", 0.0, 0.3333, 0.2311], ["H", 0.1667, 0.6667, 0.2542], ["H", 0.3333, 0.0, 0.2542], ["H", 0.1667, 0.1667, 0.2542], ["H", 0.3333, 0.5, 0.2542], ["H", 0.5, 0.8333, 0.2542], ["H", 0.5, 0.3333, 0.2542], ["H", 0.6667, 0.6667, 0.2542], ["H", 0.8333, 0.0, 0.2542], ["H", 0.6667, 0.1667, 0.2542], ["H", 0.8333, 0.5, 0.2542], ["H", 0.0, 0.8333, 0.2542], ["H", 0.0, 0.3333, 0.2542], ["O", 0.8415, 0.1713, 0.6281], ["O", 0.8785, 0.8284, 0.7878], ["O", 0.5931, 0.8104, 0.7273], ["O", 0.3296, 0.6664, 0.6276], ["O", 0.9986, 0.8046, 0.9064], ["O", 0.5125, 0.6834, 0.7869], ["Sc", 0.3318, 0.3257, 0.6564], ["Sc", 0.6546, 0.5014, 0.9368], ["O", 0.0223, 0.7041, 0.7398], ["Sc", 0.6394, 0.9966, 0.697], ["O", 0.7046, 0.6749, 0.6763], ["O", 0.828, 0.658, 0.9638], ["Sc", 0.2628, 0.7577, 0.8834], ["O", 0.1889, 0.5884, 0.735], ["O", 0.3512, 0.6791, 0.9661], ["O", 0.702, 0.2495, 0.7796], ["O", 0.0119, 0.6709, 0.7982], ["Sc", 0.4883, 0.4414, 0.7701], ["O", 0.5252, 0.64, 0.8433], ["Sc", 0.0322, 0.8456, 0.8246], ["Si", 0.1305, 0.9683, 0.654], ["O", 0.8166, 0.4014, 0.7284], ["O", 0.1665, 0.3297, 0.6279], ["Sc", 0.0185, 0.5742, 0.7098], ["Si", 0.0012, 0.9785, 0.7714], ["Sc", 0.8486, 0.6419, 0.768], ["O", 0.5028, 0.3072, 0.9154], ["Si", 0.788, 0.2648, 0.7484], ["O", 0.6613, 0.8287, 0.6266], ["O", 0.1681, 0.1367, 0.9098], ["Sc", 0.6463, 0.4329, 0.7082], ["O", 0.5002, 0.491, 0.964], ["O", 0.9967, 0.4875, 0.6273], ["O", 0.8113, 0.9883, 0.6862], ["O", 0.2928, 0.3865, 0.7968], ["O", 0.3586, 0.4772, 0.7405], ["O", 0.4728, 0.8115, 0.6788], ["O", 0.9035, 0.3404, 0.8218], ["O", 0.089, 0.7521, 0.8551], ["Sc", 0.7034, 0.3656, 0.82], ["Sc", 0.4823, 0.1383, 0.7642], ["Sc", 0.8246, 0.3304, 0.6537], ["O", 0.9895, 0.8261, 0.6716], ["O", 0.8391, 0.1733, 0.9644], ["O", 0.4771, 0.9909, 0.6276], ["Sc", 0.1565, 0.9874, 0.887], ["O", 0.0274, 0.1243, 0.7892], ["Sc", 0.8556, 0.6659, 0.8788], ["O", 0.8465, 0.7874, 0.8451], ["O", 0.1307, 0.6195, 0.9122], ["O", 0.821, 0.4883, 0.915], ["O", 0.2344, 0.6056, 0.8494], ["O", 0.6622, 0.3169, 0.6271], ["Sc", 0.865, 0.1737, 0.799], ["Sc", 0.5311, 0.6799, 0.6524], ["O", 0.1617, 0.0453, 0.842], ["Sc", 0.1582, 0.4906, 0.6535], ["Sc", 0.492, 0.6174, 0.8865], ["O", 0.1522, 0.8245, 0.9646], ["Sc", 0.3157, 0.8257, 0.6549], ["O", 0.2862, 0.9883, 0.6698], ["O", 0.1925, 0.5759, 0.7914], ["O", 0.8224, 0.4927, 0.8535], ["O", 0.8306, 0.6577, 0.6272], ["O", 0.0144, 0.9944, 0.6279], ["O", 0.667, 0.6129, 0.9], ["Sc", 0.964, 0.1296, 0.6588], ["O", 0.4141, 0.7318, 0.9031], ["Sc", 0.3494, 0.5775, 0.8185], ["O", 0.3941, 0.9068, 0.7668], ["Sc", 0.0389, 0.5564, 0.8329], ["O", 0.711, 0.9624, 0.8], ["O", 0.992, 0.3275, 0.6752], ["O", 0.503, 0.0061, 0.9643], ["Si", 0.8453, 0.6743, 0.6615], ["O", 0.3422, 0.5079, 0.6763], ["O", 0.656, 0.1741, 0.6775], ["Sc", 0.372, 0.629, 0.7126], ["O", 0.3365, 0.4577, 0.9082], ["O", 0.6672, 0.186, 0.9115], ["O", 0.9434, 0.2852, 0.7587], ["O", 0.5203, 0.3081, 0.7401], ["O", 0.6735, 0.3368, 0.9646], ["Sc", 0.0104, 0.6782, 0.9372], ["O", 0.486, 0.5001, 0.6275], ["Sc", 0.3049, 0.2894, 0.933], ["Sc", 0.8194, 0.3149, 0.9397], ["O", 0.5716, 0.2422, 0.8474], ["O", 0.1528, 0.9835, 0.7814], ["O", 0.3247, 0.9635, 0.8993], ["O", 0.9461, 0.9581, 0.7389], ["O", 0.4347, 0.2409, 0.7925], ["Sc", 0.4907, 0.1622, 0.654], ["O", 0.3406, 0.1795, 0.6265], ["O", 0.846, 0.5344, 0.6774], ["O", 0.1476, 0.1227, 0.6696], ["O", 0.7117, 0.6139, 0.7342], ["O", 0.1868, 0.3524, 0.9622], ["Sc", 0.6905, 0.7538, 0.816], ["O", 0.3418, 0.1604, 0.9632], ["O", 0.6699, 0.1022, 0.7368], ["O", 0.4944, 0.3273, 0.6774], ["O", 0.9933, 0.4964, 0.9639], ["Sc", 0.1761, 0.4259, 0.7632], ["Sc", 0.6551, 0.3255, 0.885], ["Sc", 0.2368, 0.1726, 0.8084], ["O", 0.1581, 0.8538, 0.6276], ["Sc", 0.462, 0.0966, 0.9309], ["O", 0.6782, 0.5308, 0.7951], ["Sc", 0.1815, 0.7329, 0.7679], ["Sc", 0.5662, 0.872, 0.768], ["O", 0.1726, 0.6512, 0.6789], ["Sc", 0.7826, 0.8181, 0.7138], ["Sc", 0.264, 0.5664, 0.9318]]}, "definitions": "The barrier for holes is the channel's valence edge less the insulator's, and that for electrons is the insulator's conduction edge less the channel's. By our own rule, the glass's valence edge passes over one filled level for every 20 anions, which in oxides usually puts it 0.2 to 0.7 eV under the highest, and with nitrogen can put it further. Its conduction edge passes over up to as many empty levels that are spread over fewer than ten atoms.", "run_times": ["r²SCAN and HSE06 on the channel's crystal (8 atoms): 8 s on 16 vCPUs (Intel Xeon).", "melt, quench and vibrations of the glass with PET-MAD, 6 runs (107 atoms): 1,843 to 2,151 s each on 4 vCPUs (AMD EPYC).", "r²SCAN relaxation of the glass in the DFT code, 6 runs (107 atoms): 164 to 900 s each on 16 vCPUs (AMD EPYC, Intel Xeon).", "levels of the glass in the DFT code, once with HSE06 and twice with dielectric-dependent PBE0, 6 runs (107 atoms): 231 to 603 s each on 16 vCPUs (AMD EPYC, Intel Xeon).", "melt and quench of the insulator on the channel with PET-MAD, 10 runs (282 atoms): 779 to 1,860 s each on 16 vCPUs (AMD EPYC, Intel Xeon).", "r²SCAN relaxation of the stack in the DFT code, 10 runs (378 atoms): 153 to 546 s each on 16 vCPUs (AMD EPYC, Intel Xeon)."]}